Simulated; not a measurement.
{"formula": "Na2Ag2NpS4", "space_group": "C2/m", "property": "effective masses", "method": {"name": "r²SCAN without spin–orbit coupling or phonons, as the bare bands' conductivity masses, averaged over each edge's carriers at 300 K", "program": "The DFT code and BoltzTraP2 26.3.1", "known_error": "We have no test on magnets or on bands as narrow as its electrons', whose masses depend strongly on the functional, and whose real carriers often hop as small polarons."}, "notes": ["A carrier's mass is the harmonic mean over directions.", "The distance to the next band is the least at one k-point, among the states within 0.1 eV of the edge.", "The masses are averaged over magnetic domains.", "The moments are held in their order, which a real crystal may have lost at 300 K. Another order, even of nearly the same energy, can halve or double a heavy mass.", "In reality an actinide's 5f bands are much changed by spin–orbit coupling and by correlation, which are left out, so the figures for any edge that is made of them are only a rough guide.", "The remaining notes are on the crystal's structure and ground state.", "A partly filled 5f shell has several states in r²SCAN, and a calculation can end in one that is up to 0.1 eV per atom above the lowest, with another gap and another ranking of the magnetic orders.", "The ground state's moments on neptunium are the spins alone, without the orbital moments that spin–orbit coupling brings. The real moments on neptunium, and their order, may be quite different, or they may vanish.", "r²SCAN puts the filled 5f levels of neptunium too high and the empty ones too low, so the real gap may be much wider than r²SCAN's.", "r²SCAN can choose the wrong magnetic order, or give one to a crystal that really has none."], "caution": "Some of these results are doubtful; see the notes after them.", "values": {"electron_mass_mₑ": 6.2, "electron_masses_by_direction_mₑ": {"along b": 3.9, "normal to the bc plane": 7.0, "along c": 12}, "electron_density_of_states_mass_mₑ": 6.9, "effective_density_of_conduction_states_at_300_K_per_cm3": 4.6e+20, "distance_to_the_next_conduction_band_of_its_spin_eV": 0.0, "hole_mass_mₑ": 1.4, "hole_masses_by_direction_mₑ": {"along b": 0.64, "at 12° from a": 2.3, "at 12° from the normal to the ab plane": 6.5}, "hole_density_of_states_mass_mₑ": 1.8, "effective_density_of_valence_states_at_300_K_per_cm3": 6.1e+19, "distance_to_the_next_valence_band_of_its_spin_eV": 0.19}, "structure": {"cell": {"a": 14.999, "b": 4.021, "c": 7.585, "beta": 118.79}, "sites": [["Na", "4i", 0.1529, 0, 0.5466], ["Ag", "4i", 0.3257, 0, 0.0463], ["Np", "2a", 0, 0, 0], ["S", "4i", 0.2068, 0, 0.2083], ["S", "4i", 0.4863, 0, 0.7415]], "relaxed_in": "r²SCAN", "starting_structure": "a calculated one from the Alexandria database"}, "ground_state": {"method": "r²SCAN", "program": "dft", "energy_above_hull_meV_per_atom": 41, "magnetic_order": "antiferromagnetic"}, "notes_on_the_results": {"notes": ["The gap of these bands, 1.07 eV, is well under HSE06's, 2.02, so their edges may be other states than the real ones, or have other shapes.", "The magnetic cell is twice as large as the crystal's primitive cell. That folds the bands, so the next band can be the same one, brought from another wavevector."]}, "run_times": {"this_property": ["r²SCAN single point with band energies, 5 runs (18 atoms, 5×5×5 k-mesh, spin-polarised): from 3.7 min (bands at 305 k-points) to 9.4 min (bands at 265 k-points) on 16 vCPUs, summing to 34 min.", "BoltzTraP2, band interpolation and Boltzmann transport (18 atoms, 16 bands, 606 irreducible k-points): 9 s on 4 vCPUs (AMD EPYC).", "Together these used 9.1 vCPU-hours."]}}